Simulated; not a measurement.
{"what": "Decomposition of CH3N(CH3)CCH in the gas", "formula": "C4H7N", "about": "The first step by which one uncharged molecule falls into two, in the gas, which competes with atomic layer deposition. Routes of several steps, chains of radicals, reactions between molecules and those on surfaces weren't searched, and any of them can be far faster. The molecule is a precursor, a co-reactant or a possible by-product of a cycle that deposits a conductor, and may never have been made. Formulas show which atoms are joined, and no multiple bonds.", "method": {"program": "The DFT code, in Gaussian basis sets, with all electrons and scalar relativity (X2C), but for the values that are marked as in plane waves.", "search": "The learned potential OrbMol-v2 searched each species' shapes, conformers and spins. It also ranked the breaking of every bond outside a ring, and the usual eliminations, in which an atom or group moves through a ring of up to six to another that then leaves. It sought the saddles of up to six with low products. DFT followed the loss of each ligand from a metal, and what the potential found likeliest of the rest. Retro-ene steps, those that break two bonds of a ring, and most within one alkyl group weren't searched.", "structures": "The lowest few forms of each low spin, and the saddles, were relaxed in PBE0-D3(BJ), which also gave the harmonic vibrations. That used x2c-TZVPPall on C and H, and the energies' basis on other atoms.", "energies": "Single points on those structures, each with a search for lower electronic states, in x2c-TZVPPall (quadruple zeta from K on) with added diffuse functions, and with no counterpoise correction. Open shells are unrestricted, and so is a singlet where that lowers it. Each species has the spin that is lowest in ωB97M-V, which is the main method, and a saddle has the molecule's. ωB97M(2) is a double hybrid, which can fail badly for a partly filled d shell.", "CCSD(T)": "On restricted Hartree–Fock orbitals, in x2c-TZVPPall, plus MP2's change on going to x2c-QZVPPall with added diffuse functions. Hf to Hg instead have cc-pwCVTZ-PP and cc-pwCVQZ-PP, with core potentials. The valence is correlated, with any shells just under it. It isn't extrapolated to a complete basis.", "plane_waves": "Four functionals that are used on metals' surfaces are shown for comparison, and enter no rate. They are PAW single points on the same structures and spins, with 10 Å or more between periodic images, and cutoffs centred on 510 or 570 eV. RPBE has no dispersion, and optB88-vdW is close kin to rev-vdW-DF2, so their agreement shows little.", "thermal_terms": "An ideal gas of rigid rotors with unscaled harmonic vibrations, in one conformer. The entropy of modes under about 100 cm⁻¹ is damped by Grimme's formula. All the methods share these terms, and the spin–orbit shift.", "charges_and_bond_orders": "Intrinsic charges come from the DFT code's own form of intrinsic atomic orbitals, and bond orders are Wiberg–Mayer indices in similar orbitals.", "rates": "A channel with a saddle has transition-state theory's rate, with no tunnelling. One without is a rough ceiling, as no path was calculated: the equilibrium constant, times the rate at which its products would rejoin at every collision of hard spheres 5 Å across. That ceiling and kT/h cap every channel. A barrier to rejoining, a change of spin or the need to line up can make the real rate lower by powers of ten. Each is then slowed to 100 Pa of N2 by Lindemann and Hinshelwood's formula, with strong collisions and harmonic states. They're forward rates alone, and an error of 10 kJ/mol changes one 8-fold at 300 °C. The shared entropies' error can be tenfold too, and isn't in the spread."}, "check_against_measurements": "On 36 measured main-group bond enthalpies (nearly all to H, halogens or alkyls, and none of them to Ga or In), ωB97M-V is off by a mean of 10 kJ/mol (3.1%), and passes the marks that were set beforehand. Against 5 measured rates of silanes' and aluminium alkyls' eliminations at high pressure, the rates were off by a mean factor of 18.1 in ωB97M-V, 19.8 in PBE0-D3(BJ) and 86.0 in r²SCAN-D4. As free-energy barriers, in ωB97M-V, 8 differences between them of over 0.2 eV (0.68 on average) were 29% off, and 100% had the right sign. So ωB97M-V missed our pass mark (tenfold, with differences under 50% off and 85% right in sign). No transition metal's rate was checked, nor the slowing at low pressure.", "searched": {"starts_of_the_molecule": 32, "channels_ranked_by_the_learned_potential": 6, "saddles_sought": 0, "saddles_that_it_found": 0}, "doubts": ["A molecule with a ring or a multiple bond often falls apart fastest by a shift of hydrogen, a retro-ene step or its ring's opening, which the total lacks."], "channels": [{"reaction": "CH3N(CH3)CCH → CH3NCCH + CH3", "how": "a covalent bond breaks", "products_less_the_molecule": {"enthalpy_at_298_K_kJ_per_mol": {"ωB97M-V": 281.0, "PBE0-D3(BJ)": 265.4, "r²SCAN-D4": 231.6, "ωB97M(2)": 289.9, "CCSD(T)": 280.0}, "agreement": "They agree on its sign, and span 58 kJ/mol, or 21% of ωB97M-V's.", "the_same_in_plane_waves": {"rev-vdW-DF2": 262.4, "r²SCAN+rVV10": 234.1, "optB88-vdW": 253.5, "RPBE": 222.2}, "PBE0-D3(BJ)_entropy_at_298_K_and_1_bar_J_per_mol_K": 172}, "ceiling_on_the_forward_rate_at_300_°C": {"log10_per_s_in_100_Pa_of_N2": {"ωB97M-V": -6.6, "PBE0-D3(BJ)": -5.3, "r²SCAN-D4": -2.6, "ωB97M(2)": -7.4, "CCSD(T)": -6.5}, "in_ωB97M-V": {"at_high_pressure": {"log10_per_s": -6.6, "Arrhenius_energy_kJ_per_mol": 280, "log10_of_the_prefactor_per_s": 18.9}, "log10_of_the_share_of_10_Pa_of_this_reactant_that_this_step_alone_would_split_at_equilibrium": -6.3}}}], "these_channels_together": {"conditions": "10 Pa of the vapour in 100 Pa of N2. In ωB97M-V at 300 °C the fastest is CH3N(CH3)CCH → CH3NCCH + CH3, which has only a ceiling. It's for single molecules, with no oligomer counted.", "fastest_of_them_at_300_°C": "the same in every method", "log10_of_the_ceiling_on_the_forward_rate_per_s": {"100 °C": {"ωB97M-V": -20.3, "PBE0-D3(BJ)": -18.1, "r²SCAN-D4": -13.4, "ωB97M(2)": -21.5, "CCSD(T)": -20.1}, "200 °C": {"ωB97M-V": -12.0, "PBE0-D3(BJ)": -10.3, "r²SCAN-D4": -6.7, "ωB97M(2)": -13.0, "CCSD(T)": -11.9}, "300 °C": {"ωB97M-V": -6.6, "PBE0-D3(BJ)": -5.3, "r²SCAN-D4": -2.6, "ωB97M(2)": -7.4, "CCSD(T)": -6.5}, "400 °C": {"ωB97M-V": -3.0, "PBE0-D3(BJ)": -1.9, "r²SCAN-D4": 0.0, "ωB97M(2)": -3.6, "CCSD(T)": -2.9}}, "spread_across_methods_in_powers_of_ten": {"100 °C": 8.1, "200 °C": 6.3, "300 °C": 4.8, "400 °C": 3.6}, "°C_at_which_the_ceiling_on_the_forward_rate_reaches_0.01_per_s": {"ωB97M-V": 435, "PBE0-D3(BJ)": 395, "r²SCAN-D4": 320, "ωB97M(2)": 455, "CCSD(T)": 430}, "°C_at_which_CH3N(CH3)CCH → CH3NCCH + CH3_alone_would_split_1%_of_10_Pa_of_its_reactant_at_equilibrium": {"ωB97M-V": 590, "PBE0-D3(BJ)": 540, "r²SCAN-D4": 440, "ωB97M(2)": 615, "CCSD(T)": 585}}, "species": [{"species": "CH3N(CH3)CCH", "spin_in_ωB97M-V": "singlet", "in_PBE0-D3(BJ)": {"bond_lengths_Å": {"C–H": [1.06, 1.09, 1.1], "C–C": [1.2], "C–N": [1.34, 1.45]}, "dipole_moment_D": 1.74, "highest_filled_level_eV": -6.04, "orbital_gap_eV": 5.83, "zero_point_energy_kJ_per_mol": 265.7, "entropy_at_298_K_J_per_mol_K": 321, "atoms_Å": "C 0.000 0.000 0.000; H 0.912 -0.374 0.394; C -1.044 0.394 -0.453; N -2.210 0.806 -0.959; C -3.153 1.379 -0.019; H -4.144 1.396 -0.475; H -2.881 2.403 0.270; H -3.191 0.761 0.877; C -2.155 1.461 -2.251; H -1.786 2.493 -2.177; H -1.496 0.902 -2.912; H -3.156 1.478 -2.685"}}, {"species": "CH3", "spin_in_ωB97M-V": "doublet", "in_PBE0-D3(BJ)": {"bond_lengths_Å": {"C–H": [1.08]}, "atoms_Å": "C 0.000 0.000 0.000; H 0.208 0.568 0.894; H -0.318 -1.029 0.076; H 0.110 0.460 -0.970"}}, {"species": "CH3NCCH", "spin_in_ωB97M-V": "doublet", "in_PBE0-D3(BJ)": {"bond_lengths_Å": {"C–H": [1.06, 1.09], "C–C": [1.24], "C–N": [1.26, 1.44]}, "atoms_Å": "C 0.000 0.000 0.000; H 0.996 0.335 0.159; C -1.169 -0.366 -0.164; N -2.383 -0.687 -0.277; C -2.767 -1.731 -1.195; H -3.485 -1.319 -1.909; H -3.293 -2.508 -0.636; H -1.927 -2.175 -1.736"}}], "relaxed_again_in_plane_waves": {"method": "From the same search, relaxed in rev-vdW-DF2 with the spin held, and with vibrations by finite differences. Its entropy is harmonic, at 1 bar, with softer modes raised to 50 cm⁻¹.", "species": [{"species": "CH3N(CH3)CCH", "in_rev-vdW-DF2": {"spin": "singlet", "entropy_at_298_K_J_per_mol_K": 325, "wavenumbers_cm⁻¹_(imaginary_as_negative)": "163 178 201 228 313 372 496 576 641 772 1034 1043 1081 1129 1195 1303 1393 1416 1431 1442 1446 1466 2155 2882 2886 2987 2988 3045 3047 3398"}}]}, "run_times": ["search over shapes, conformers and spins, with the learned potential OrbMol-v2, 3 runs (4 to 12 atoms): 16 to 26 s each on 4 vCPUs (AMD EPYC).", "rev-vdW-DF2 relaxations and vibrations in plane waves, in the DFT code (12 atoms): 607 s on 8 vCPUs (AMD EPYC).", "single points in four functionals in plane waves, in the DFT code, 4 runs (4 to 12 atoms): 67 to 139 s each on 8 vCPUs (AMD EPYC).", "PBE0-D3(BJ) relaxations and vibrations, in the DFT code, 3 runs (4 to 12 atoms): 8 to 151 s each on 4 vCPUs (AMD EPYC).", "single points in four functionals, with PBE0's charges and bond orders, in the DFT code, 3 runs (4 to 12 atoms): 8 to 69 s each on 4 vCPUs (AMD EPYC).", "survey of the ways to fall apart, with the learned potential OrbMol-v2 (12 atoms): 27 s on 4 vCPUs (AMD EPYC).", "CCSD(T) in a triple-zeta basis, and MP2 in a quadruple-zeta one, in the DFT code, 2 runs (8 to 12 atoms): 27 to 46 s each on 8 vCPUs (AMD EPYC).", "CCSD(T) in a triple-zeta basis, and MP2 in a quadruple-zeta one, in the DFT code (4 atoms): 4 s on 4 vCPUs (AMD EPYC)."]}